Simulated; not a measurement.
{"film": "amorphous In–Ga–Zn oxide (In:Ga:Zn = 1:1:4)", "defect": "one H in an oxygen vacancy", "series": "Single H atoms in oxygen vacancies in amorphous In–Ga–Zn oxide (In:Ga:Zn = 1:1:4), from site to site", "method": "Plane-wave PAW DFT in our DFT code, at the one k-point (¼, ¼, ¼) and at the film's own fixed lattice. r²SCAN found the structures, with the middle of a smooth cutoff at 330 eV in the searches and then at 540 eV. HSE06, DD-PBE0 and HISS are single points at those structures, at 510 eV. DD-PBE0 has 1/ε∞ = 0.272 of exact exchange, by the film's calculated ε∞, and HISS is a double range-separated hybrid. An even number of electrons was relaxed without spin, and then tested for a lower magnetic state in r²SCAN, but in the hybrids only at saddles with a narrow gap. \"HSE06, relaxed\" is no single point, but has each structure converged again in HSE06. At each charge DFT relaxed starting structures about the site, and for a full shell that stayed there a learned potential proposed more. The lowest form at the site was taken, which needn't be the lowest in the cell. Where hops were searched, it then settled, step by step, into any lower minimum that it reaches with its electrons kept, either over less than 0.2 eV or, if that minimum is no hop away, by a way no higher than its lowest hop. Values are for the settled form unless they say otherwise. Only forms with the H on metal were searched, and a hydroxyl beside trapped electrons may lie lower. Further electrons count as the defect's if a metal within 4.2 Å of the H has a good share of them, so their trap may be a new bond beside it. Some starts at −1 moved metals or an O by 1 to 3 Å to make room for one, and how fast such a form arises is unknown. The learned potential followed up only the first round of those starts, and only where that gave a new or lower form. A formation energy has the Fermi level at the conduction edge, counts O from ½O₂ and H from ½H₂ at rest, and has Kumagai and Oba's correction for a charge's images. A level (q/q′) is the Fermi level at which those charges tie. Levels are counted from the same method's conduction edge in the perfect cell, with its atoms at rest, so a negative one is in the gap and a positive one in the band. That edge is at Γ, from a 2×2×2 mesh. Electrons that spread over more than a quarter of the atoms are the band's, and give no value. Atoms' shares and charges, lengths and harmonic wavenumbers are r²SCAN's. A free energy adds the ideal gas and three modes for each atom that comes or goes, and no other change in the film's vibrations or edges. To see whether the glass itself had relaxed, each full shell's form was undone, with any missing O put back in the best of up to 25 holes. A form one hop away wasn't, and may include such a gain. It's the end of one of the lowest few hops, and others may end lower. In, Ga and Zn count as bonded to O within 2.65, 2.35 and 2.5 Å, and to H within 2.45, 2.2 and 2.25. A bond to O is broken or made if it passes that by 0.15 Å on both sides. Coordinates are in Å from the O, the vacant site, the H or the middle of two H.", "film's_making": "The film is modelled by 6 cubic, periodic and stoichiometric cells of 156 atoms, with no surface and no hydrogen of their own. A learned potential cooled each from a melt, at 10 K/ps from 1,900 to 700 K, at no pressure. 2 more of this film's cells were dropped for beginning to crystallise. r²SCAN relaxed the cells to zero pressure, though a cube keeps a shear stress of about 1 GPa, and aged them: it put a vacancy (neutral, and +2) or a proton at each O, or a hydride beside each metal atom, relaxed, undid that and relaxed again, and kept any form that was over 0.04 eV lower with no O–O or metal–metal bond. A wider search can still find lower ones. A sputtered or ALD film isn't made so, and its structure may differ.", "known_errors": "At 34 sites r²SCAN's search was repeated with twice the effort and another seed. Of their 60 forms, 49 kept their energy within 0.05 eV. Seven came out lower, by up to 0.4 eV (about 30% of r²SCAN's gap), and four higher, by up to 0.75. Forms in five compositions were relaxed again in cells eight times as large, in r²SCAN at the lower cutoff and with no new search. Some bare vacancies then gave their electrons to the band, and fell by 0.4 to 1.5 eV (30% of r²SCAN's gap or more), so the small cell can hold forms that a film wouldn't. They were all three neutral ones whose filled level lay within 0.3 eV of the conduction edge, three of 13 from there to 0.7, and seven of nine at +1 within 0.6, but none of 13 deeper forms. With electrons kept at the defect, 39 levels moved by 0.05 eV (root mean square; 4% of that gap), and 81 formation energies by 0.06, but 20 others, in which more than five atoms move over 0.5 Å, by 0.18 (15%). At the same structures, 16 r²SCAN levels differed in VASP by 0.04 eV, and 40 formation energies by 0.07 (root mean squares; 3 and 5% of the gap). From each method's conduction edge, 29 levels lay on average 0.57 eV higher in r²SCAN than in the RPA with G₀W₀'s edge, and 0.40 higher in HSE06 (19 and 14% of G₀W₀'s gap). DD-PBE0's and HISS's differed from the RPA's by 2 and 5% of it (root mean squares), though their gaps are 17% wider. Those tests were made before starts that rearrange the film were added at −1. With about twice the starts, that form's energy then stayed within 0.05 eV at 11 of 16 sites, fell at two, by up to 0.7 eV (about half of r²SCAN's gap), and rose at three, by up to 0.5. In cells eight times as large, 20 forms with two electrons trapped beside one H were relaxed again too. Five of the nine whose filled level lay over r²SCAN's conduction edge or within 0.3 eV of it gave them to the band, but none of 11 deeper ones. With their electrons kept, their levels moved by 0.05 eV (root mean square; 3% of r²SCAN's gap). ", "lab_check": "We found no measured thermodynamic level or formation energy of this defect in an amorphous film, so those and their trends with composition are unchecked. In crystalline ZnO, r²SCAN makes H on an O site a shallow donor, as is observed. Five of hydrogen's harmonic wavenumbers in crystalline ZnO and In₂O₃ were 5.3% from measured ones in r²SCAN (root mean square, with the stretches' anharmonicity taken out), which just misses our bar of 5%. This defect's two were 8% low and 5% high. HSE06's gap of amorphous InGaZnO₄ is 21% under measured ones, and DD-PBE0's and HISS's are 8 to 9% over.", "cell": {"atoms": "In12 Ga12 Zn48 O84", "side_Å": 12.46, "film's_density_g/cm³": 5.7}, "site": "cell 3, site 128 (InZn3), an O that was chosen at random, apart from its cell's others", "that_O_in_the_perfect_film": {"its_metals_(and_how_many_O_each_has)": "Zn at 1.91 Å (5 O), Zn at 1.95 Å (4 O), Zn at 1.96 Å (4 O), In at 2.18 Å (6 O)", "Bader_charge_e": -1.29, "electron's_potential_energy_over_the_mean_at_O_eV": 0.32, "atoms_within_3.5_Å_xyz": "O 0.00 0.00 0.00; Zn 1.02 1.35 0.90; Zn 0.90 -1.27 -1.17; Zn -1.37 1.03 -0.96; In -0.05 -1.26 1.78; O 1.79 -1.94 0.53; O -1.94 2.15 0.53; O 0.78 0.36 2.84; O -2.58 -0.39 -1.47; O -2.10 -0.33 2.13; O 1.77 2.46 -0.71; O -0.38 -2.56 -1.88; O -1.18 -2.81 1.11; O 3.00 0.63 1.21; Zn -3.01 -1.36 0.42; O -0.77 1.99 -2.61; O 1.62 -0.79 -2.93; Ga -2.12 1.56 2.26"}, "cell's_gap_eV": {"r²SCAN": 1.22, "HSE06": 2.38, "DD-PBE0": 3.29, "HISS": 3.27, "HSE06, relaxed": 2.44}, "calculated_static_permittivity_in_the_correction": 12.2, "charges": [{"charge": "+1", "starting_structures": "24", "hydrogen_is": "H on metal", "hydrogen": [{"nearest_O_Å": 2.643, "its_metals": "Zn at 1.76 Å (3 O), Zn at 1.83 Å (3 O), Zn at 1.93 Å (4 O)", "Bader_charge_e": -0.48}], "from_the_chosen_site_Å": 0.34, "film's_change": {"furthest_move": "O by 0.50 Å", "bonds_made": "1 Zn–O"}, "atoms_within_3.5_Å_xyz": "H 0.00 0.00 0.00; Zn 0.73 -1.35 -0.86; Zn -1.41 0.87 -0.77; Zn 0.48 1.43 1.20; O -1.60 1.90 0.91; O 1.58 -1.96 0.84; In -0.11 -1.49 2.25; O 1.54 2.35 -0.33; O -2.67 -0.51 -1.09; O 0.58 0.34 2.96; O -0.51 -2.65 -1.56; O 1.49 -0.89 -2.60; O -0.89 1.91 -2.33; O -2.17 -0.48 2.43; O 2.92 0.54 1.48; O -1.29 -2.90 1.41", "H's_wavenumbers_cm⁻¹": [1320, 928, 610], "formation_energy_eV": {"r²SCAN": 3.01, "HSE06": 3.11, "DD-PBE0": 3.53, "HISS": 3.78, "HSE06, relaxed": 3.13}, "of_which_the_images'_correction_in_r²SCAN_eV": 0.14, "to_add_for_a_free_energy_eV": {"for its O, against 0.2 bar of O₂": {"100 °C": -0.4}, "for its H, against 0.05 bar of H₂": {"100 °C": 0.29, "250 °C": 0.41}, "note": "Those two gases can't be in equilibrium together. In H₂, water sets a far lower potential for O, which wasn't calculated."}}, {"charge": "0", "starting_structures": "10, of which 6 gave electrons to the conduction band and 2 trapped their charge elsewhere in the film", "hydrogen_is": "H on metal", "hydrogen": [{"nearest_O_Å": 2.78, "its_metals": "Zn at 1.71 Å (3 O), Zn at 1.87 Å (3 O), Zn at 1.92 Å (3 O)", "Bader_charge_e": -0.46}], "trapped_electrons": {"of_the_highest_filled_level": "In with 4 O has 25% (and gains 0.54 e), Zn with 3 O has 8% (and gains 0.20 e)", "closest_of_those_metals": "In–Zn at 2.98 Å, against 2.95 in the perfect film"}, "from_the_chosen_site_Å": 0.4, "film's_change": {"furthest_move": "O by 2.01 Å", "move_over_0.5_Å": "3 O", "bonds_broken": "1 In–O and 4 Zn–O", "bonds_made": "2 Ga–O and 2 Zn–O"}, "trapped_electrons'_Kohn–Sham_level_eV": {"r²SCAN": -0.34, "HSE06": -1.01, "DD-PBE0": -1.84, "HISS": -1.6, "HSE06, relaxed": -0.93}, "formation_energy_eV": {"r²SCAN": 5.52, "HSE06": 5.45, "DD-PBE0": 5.52, "HISS": 5.96, "HSE06, relaxed": 5.44}}, {"charge": "−1", "starting_structures": "112, of which 66 gave electrons to the conduction band and 4 went to another place or bonding", "hydrogen_is": "H on metal", "hydrogen": [{"nearest_O_Å": 2.728, "its_metals": "Zn at 1.79 Å (3 O), Zn at 1.80 Å (4 O), Zn at 1.80 Å (3 O)", "Bader_charge_e": -0.48}], "trapped_electrons": {"of_the_highest_filled_level": "In with 4 O has 16% (and gains 0.79 e), Ga with 4 O has 8% (and gains 0.38 e)", "closest_of_those_metals": "In–Ga at 2.68 Å, against 3.21 in the perfect film"}, "from_the_chosen_site_Å": 0.41, "film's_change": {"furthest_move": "O by 2.82 Å", "move_over_0.5_Å": "3 O and 1 In", "bonds_broken": "1 In–O and 2 Zn–O", "bonds_made": "1 Ga–O and 2 Zn–O"}, "atoms_within_3.5_Å_xyz": "H 0.00 0.00 0.00; Zn -1.42 0.85 -0.67; Zn 0.82 1.02 1.23; Zn 0.74 -1.43 -0.81; O 1.59 -2.06 0.83; O 1.65 2.23 -0.39; O -1.97 1.89 0.84; O -2.73 -0.50 -1.10; O 0.50 -0.06 2.96; O -0.89 1.83 -2.28; O 1.48 -0.94 -2.55; In -0.37 -1.92 2.41; O -0.55 -2.70 -1.46; O 2.84 0.47 1.53; O -2.27 -0.60 2.40; O 0.27 2.82 2.03", "H's_wavenumbers_cm⁻¹": [1251, 1133, 628], "trapped_electrons'_Kohn–Sham_level_eV": {"r²SCAN": -0.76, "HSE06": -1.54, "DD-PBE0": -2.38, "HISS": -2.18, "HSE06, relaxed": -1.6}, "formation_energy_eV": {"r²SCAN": 5.12, "HSE06": 4.86, "DD-PBE0": 4.53, "HISS": 5.01, "HSE06, relaxed": 4.82}, "to_add_for_a_free_energy_eV": {"for its O, against 0.2 bar of O₂": {"100 °C": -0.4}, "for its H, against 0.05 bar of H₂": {"100 °C": 0.3}, "note": "Those two gases can't be in equilibrium together. In H₂, water sets a far lower potential for O, which wasn't calculated."}}], "level_(+1/−1)_from_the_conduction_edge_eV": {"r²SCAN": 1.05, "HSE06": 0.88, "DD-PBE0": 0.5, "HISS": 0.61, "HSE06, relaxed": 0.84}, "stable_charge_at_the_conduction_edge,_before_any_hop": {"r²SCAN": "+1", "HSE06": "+1", "DD-PBE0": "+1", "HISS": "+1", "HSE06, relaxed": "+1"}, "those_methods_agree_on_it": true, "formation_energy_of_this_site's_vacancy_with_no_H,_before_any_settling_elsewhere,_by_charge_eV": {"+2": {"r²SCAN": 3.47, "HSE06": 3.81, "DD-PBE0": 4.63, "HISS": 4.9, "HSE06, relaxed": 3.86}, "0": {"r²SCAN": 3.63, "HSE06": 3.52, "DD-PBE0": 3.58, "HISS": 4.0, "HSE06, relaxed": 3.51}}, "energy_of_filling_it_from_H₂,_for_each_H,_with_electrons_at_the_conduction_edge_eV": {"from charge 0 to +1": {"r²SCAN": -0.62, "HSE06": -0.41, "DD-PBE0": -0.06, "HISS": -0.22, "HSE06, relaxed": -0.38}, "from charge +2 to +1": {"r²SCAN": -0.46, "HSE06": -0.7, "DD-PBE0": -1.1, "HISS": -1.12, "HSE06, relaxed": -0.73}}, "notes": ["At charge 0, in r²SCAN, the highest filled level lies over the conduction edge or within 0.6 eV of it, so in a larger cell the band may take its electrons."], "note_on_the_runs": "A run of rough relaxations has up to four, with the time of all and the steps of the longest.", "run_times": ["rough r²SCAN relaxations of a search, in our DFT code, 13 runs (156 atoms): 44 to 309 s each on 8 vCPUs (AMD EPYC, Intel Xeon).", "relaxations with a learned potential, and not DFT, 2 runs (156 atoms): 4 to 6 s each on one shared H100.", "rough r²SCAN relaxations of a search, in our DFT code, 45 runs (156 atoms): 143 to 2,465 s each on 4 vCPUs (AMD EPYC, AMD EPYC 9755, Intel Xeon).", "r²SCAN relaxation and single point, in our DFT code, 4 runs (156 atoms): 238 to 717 s each on 8 vCPUs (AMD EPYC, AMD EPYC 9755, Intel Xeon).", "single points in HSE06, DD-PBE0, HISS, with the search for lower states, in our DFT code, 3 runs (156 atoms): 56 to 140 s each on one H100.", "HSE06 relaxation and single point, in our DFT code, 3 runs (156 atoms): 21 to 80 s each on one H100.", "single points in HSE06, DD-PBE0, HISS, with the search for lower states, in our DFT code, 2 runs (156 atoms): 42 to 44 s each on one H200.", "HSE06 relaxation and single point, in our DFT code, 2 runs (156 atoms): 19 to 32 s each on one H200.", "r²SCAN force constants by finite differences, in our DFT code, 3 runs (156 atoms): 189 to 297 s each on 8 vCPUs (AMD EPYC, AMD EPYC 9755).", "the molecule O₂ in each method, in our DFT code (2 atoms): 50 s on one H200.", "the molecule H₂ in each method, in our DFT code (2 atoms): 51 s on one H200.", "r²SCAN relaxation and single point, in our DFT code (156 atoms): 13 s on one H200.", "single points in r²SCAN, HSE06, DD-PBE0, HISS, with the search for lower states, in our DFT code (156 atoms): 111 s on one H200.", "single points in HSE06, with the search for lower states, in our DFT code (156 atoms): 31 s on one H200."]}